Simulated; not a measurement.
{"step": "Ru(CH3CH(CH2)CH3)Cl3* → Ru(CH3C(CH2)CH3)Cl3* + H*", "abbreviations": {"CH3CH(CH2)CH3": "isobutyl, C4H9"}, "face": "RuAl(100)", "about": "Part of a network of reactions for the thermal atomic layer deposition of RuAl on itself. The slab was cut from the crystal at rev-vdW-DF2's lattice (a = 2.993 Å), and is 8.8 Å thick, with its lowest 57% of atoms held and Al outermost. In rev-vdW-DF2 it had the lowest surface energy of 8 endings of 5 low-index faces that aren't polar, each in its smallest cell, at chemical potentials midway between those of the film's equilibria with its two neighbouring solids. In rev-vdW-DF2's tests of this slab with Cl, CO and an adatom, a finer k-mesh than the energies' moved an energy of adsorption by up to 0.02 eV (0.9%), a wider cell (where the site was the same) by 0.02 eV (0.9%), and more held layers by 0.02 eV (1.2%), where the percentages are of those energies' mean size.", "method": "Plane-wave PAW DFT in our DFT code. rev-vdW-DF2 made the structures and vibrations, from starts that learned potentials proposed, and r²SCAN+rVV10, optB88-vdW and RPBE are single points on those structures. optB88-vdW is close kin to rev-vdW-DF2, so their agreement shows little, and RPBE has no dispersion, so it binds large fragments too weakly. A star marks what is adsorbed. Each fragment is alone in its cell on a clean face, where a film that grows is crowded and rough. Energies are electronic, with no zero-point energy unless they say so. The slab is Al48Ru36, with its lowest 48 atoms held, in a cell of 1.07 nm² by 27.5 Å, with a dipole correction. Its k-mesh is 2×2 shifted for structures and 3×3 for energies, which are extrapolated from a Gaussian smearing of 0.2 eV. Each energy had a search for lower electronic states. rev-vdW-DF2's also tested for a magnet, and the other methods have spin only where it found one. Wavenumbers are with the slab held still, so by the reduced mass the stretch of a bond to one of its atoms is too low, by up to about half where that atom is much the lighter. Reactants and products are each at their lowest found, and apart, from runs that aren't among those timed here. Atoms count as bonded within 1.22 times the sum of their covalent radii plus 0.1 Å, and hollows of different stacking aren't told apart.", "search": "The learned potential PET-MAD began 18 scans and 40 guesses with the bonds half made, and refined the lowest, which it also tried at 24 other places. Another learned potential climbed from 32 copies of the lowest tops. DFT tried 2 of the lowest paths, and a lower one may exist. Moves between sites and conformers are taken to be faster than the step. One calculator jumped between all these structures, which is the likely cause of any warning on its trajectory's energy.", "known_errors": ["Against 15 barriers of small molecules on Ru, Rh, Ir and NiAl, derived from measurements (three are those of functionals that match molecular beams, one of them RPBE), the mean absolute error was 0.41 eV (46% of the mean size) in rev-vdW-DF2, 0.50 (55%) in r²SCAN+rVV10, 0.35 (39%) in optB88-vdW and 0.16 (18%) in RPBE. On average rev-vdW-DF2 put the 7 from the gas 0.56 eV (77%) too low, the 5 splittings on the surface 0.29 eV (31%) too low and the 3 recombinations 0.28 eV (22%) too high. In rev-vdW-DF2, 29 differences between them of over 0.2 eV (0.87 on average) were 58% off, and 86% had the right sign. So rev-vdW-DF2 missed our pass mark (0.2 eV and 25%, with differences under 50% off and 85% right in sign). RPBE met it. Trends between faces are barely tested. No measured case had a halogen, a precursor or a large ligand, or was on Mo or a silicide.", "In all 26 whole reactions that were checked against tabulated enthalpies (of metal halides, carbonyls and RuO₄), all four methods put the way from the gaseous precursor to the film too far uphill, by a mean 1.6 to 1.9 eV a molecule (47% to 57% of the mean size). Their spread doesn't show this error, and how it's shared among the steps is unknown.", "A random 162 steps were searched again on PET-MAD alone, about three times as hard and from another seed. In rev-vdW-DF2 its top was over 0.1 eV lower (about 14% of a typical barrier) in 24, and that much higher in 11. Only 10 of the lower ones were converged saddles that lead to the products, and those were at most 0.5 eV lower.", "As a test of the program alone, VASP made r²SCAN+rVV10 single points on the same structures for 1099 steps of smaller fragments without spin. Its barriers differed from our DFT code's by a mean 0.004 eV (0.6% of their mean size), and by at most 0.03."], "outcome": "The top is a saddle that was converged on DFT's forces, with a negative curvature along its mode. DFT relaxations from its two sides gave the structures before and after it. Those could stop at 0.05 eV/Å, so either may be a shelf and no true minimum.", "top_above_the_reactants_eV": {"rev-vdW-DF2": 0.4, "r²SCAN+rVV10": 0.43, "optB88-vdW": 0.44, "RPBE": 0.49, "range": "0.09 eV, 20% of their mean size (0.04 eV without RPBE)"}, "reaction_energy_eV": {"rev-vdW-DF2": 0.01, "r²SCAN+rVV10": 0.29, "optB88-vdW": -0.08, "RPBE": 0.12, "range": "0.37 eV, 296% of their mean size (0.37 eV without RPBE)", "signs": "differ"}, "rates": {"about": "By transition-state theory, at kT/h over the highest in free energy of the top and the two sides, with no tunnelling, diffusion or count of equivalent paths. Where two fragments meet, a constant is per site, and is to be multiplied by both coverages. The adsorbate's atoms vibrate harmonically on a rigid slab, with imaginary modes and those under 50 cm⁻¹ raised to that, which understates the entropy of what is loosely bound.", "°C": [200, 300, 400], "forward": {"rev-vdW-DF2_zero_point_change_to_the_top_eV": -0.09, "rev-vdW-DF2_prefactor_over_the_top_at_300_°C_per_s": "3.2e+12", "log10_rate_constant_per_s": {"rev-vdW-DF2": [9.1, 9.7, 10.2], "r²SCAN+rVV10": [8.8, 9.5, 10.0], "optB88-vdW": [8.7, 9.4, 9.9], "RPBE": [8.1, 8.9, 9.5], "range": [1.0, 0.8, 0.7], "range_without_RPBE": [0.4, 0.3, 0.3]}}, "backward": {"rev-vdW-DF2_zero_point_change_to_the_top_eV": 0.04, "rev-vdW-DF2_prefactor_over_the_top_at_300_°C_per_s": "6.3e+12", "log10_rate_constant_per_s": {"rev-vdW-DF2": [8.2, 9.0, 9.6], "r²SCAN+rVV10": [10.8, 11.2, 11.4], "optB88-vdW": [6.8, 7.9, 8.6], "RPBE": [8.4, 9.2, 9.7], "range": [4.0, 3.3, 2.8], "range_without_RPBE": [4.0, 3.3, 2.8]}}}, "in_rev-vdW-DF2": {"apart": {"Ru(CH3CH(CH2)CH3)Cl3*": "Ru to 4 Al; C to 1 Al; Cl to 1 Al (×3)", "Ru(CH3C(CH2)CH3)Cl3*": "Ru to 4 Al; Cl to 1 Al (×3)", "H*": "H to 1 Al"}, "along_the_path": {"before": {"eV_against_the_top_on_the_structures_mesh": -0.4, "parting_C5–H6_Å": 1.17, "bonded": "Ru to 4 Al; C to 1 Al; Cl to 1 Al (×3)"}, "top": {"eV_against_the_top_on_the_structures_mesh": 0.0, "parting_C5–H6_Å": 1.77, "bonded": "Ru to 3 Al; C to 1 Al; Cl to 1 Al (×3)"}, "after": {"eV_against_the_top_on_the_structures_mesh": 0.0, "parting_C5–H6_Å": 1.93, "bonded": "Ru to 3 Al; C to 1 Al; Cl to 1 Al (×3)"}}, "at_the_top": {"bonds_to_the_slab_Å": {"Ru1–Al(s)": [2.71, 3.02, 3.03], "C2–Al(s)": [2.39], "Cl15–Al(s)": [2.27], "Cl16–Al(s)": [2.27], "Cl17–Al(s)": [2.27]}, "own_bonds_Å": {"Ru1–C2": 2.19, "Ru1–C5": 2.22, "C2–C5": 1.45, "Ru1–H6": 1.6, "C5–C7": 1.52, "C5–C11": 1.52, "Ru1–Cl15": 2.43, "Ru1–Cl16": 2.49, "Ru1–Cl17": 2.43}, "bader_charge_e": -2.17, "bader_charges_e": {"Ru1": 0.38, "C2": -0.37, "C5": -0.02, "C7": 0.04, "C11": 0.04, "Cl15": -0.73, "Cl16": -0.74, "Cl17": -0.72}, "work_function_eV": {"clean": 3.36, "with_it": 3.81}, "largest_move_of_a_slab_atom_Å": 0.19, "wavenumbers_cm-1": "178i 30 44 56 58 101 135 139 145 159 200 223 223 241 246 253 277 285 301 367 400 420 513 542 674 774 791 920 968 974 1013 1026 1071 1231 1281 1353 1366 1391 1424 1432 1448 1453 2043 2886 2926 2932 2963 2989 2993 3055 3056", "structure_Å": "Ru1 0.00 0.00 2.25; C2 0.44 -2.12 2.54; H3 -0.33 -2.87 2.29; H4 1.46 -2.48 2.30; C5 0.30 -1.52 3.85; H6 -0.05 0.22 3.83; C7 1.55 -1.41 4.71; H8 1.69 -2.37 5.23; H9 1.46 -0.62 5.47; H10 2.46 -1.22 4.12; C11 -0.90 -1.92 4.68; H12 -0.64 -2.85 5.22; H13 -1.15 -1.16 5.44; H14 -1.79 -2.11 4.08; Cl15 -2.40 -0.30 2.39; Cl16 -0.49 2.44 2.43; Cl17 2.33 0.65 2.39; Al(s) 0.34 -1.72 0.19; Al(s) 2.03 0.74 0.14; Al(s) -2.17 -0.10 0.14; Al(s) -0.49 2.42 0.16"}}, "run_times": ["a search for a fragment's poses with the learned potential PET-MAD (101 atoms): 792 s on 16 vCPUs (Intel Xeon).", "a search for a step's saddles with the learned potential PET-MAD (101 atoms): 932 s on 16 vCPUs (AMD EPYC).", "rev-vdW-DF2 search for a saddle and its ends in our DFT code, with the learned potential PET-MAD choosing the steps, 2 runs (101 atoms): 621 to 895 s each on 16 vCPUs (Intel Xeon).", "rev-vdW-DF2 relaxation of a slab in our DFT code (84 atoms): 28 s on 16 vCPUs (AMD EPYC).", "rev-vdW-DF2 single point on a slab in our DFT code, with a search for lower electronic states, 3 runs (84 to 101 atoms): 16 to 222 s each on 16 vCPUs (AMD EPYC).", "r²SCAN+rVV10 single point on a slab in our DFT code, with a search for lower electronic states, 2 runs (84 to 101 atoms): 105 to 146 s each on 16 vCPUs (AMD EPYC).", "optB88-vdW single point on a slab in our DFT code, with a search for lower electronic states, 2 runs (84 to 101 atoms): 30 to 54 s each on 16 vCPUs (AMD EPYC).", "RPBE single point on a slab in our DFT code, with a search for lower electronic states, 2 runs (84 to 101 atoms): 25 to 39 s each on 16 vCPUs (AMD EPYC).", "searches for saddles and their ends with a learned potential, and not DFT (101 atoms): 25 s on one shared H100.", "rev-vdW-DF2 force constants of an adsorbate by finite differences in our DFT code, 3 runs (101 atoms): 385 to 530 s each on 16 vCPUs (AMD EPYC)."]}